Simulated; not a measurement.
{"formula": "Y3Co6Al2", "space_group": "Im-3m", "property": "plasma frequency and Fermi velocity", "method": {"name": "r²SCAN", "program": "The DFT code and BoltzTraP2 26.3.1", "known_error": "In our tests on 28 metals, its plasma frequencies missed the measured ones by 13% in the median and were mostly too high, most of all in the magnets Fe and FeSn, at 1.7 and 2.6 times the measured."}, "notes": ["BoltzTraP2 interpolated the bands from 72 irreducible k-points. The sums over the Fermi surface are at 300 K, without spin–orbit coupling. The plasma frequency is Drude's, unscreened. All electrons are taken to have one mean free path λ, which isn't calculated. Correlations that make electrons heavier are left out.", "These are the figures of the magnetic order that is given, and can change much with that order.", "The remaining notes are on the crystal's structure and ground state.", "r²SCAN puts the magnetic metals Cr, Fe and Co too low in energy beside many of their compounds, so one that has been made can seem unstable, most of all where that element is among its competing phases.", "r²SCAN can give a metal moments that are too large, or that the real one lacks, and can choose the wrong order."], "values": {"plasma_frequency_eV": 1.9, "rms_fermi_velocity_1e5_m_per_s": 1.63, "resistivity_times_mean_free_path_1e-16_ohm_m2": 29.5, "spin_polarisation_of_current_percent": 66}, "structure": {"cell": {"a": 8.911}, "sites": [["Y", "12e", 0.2885, 0, 0], ["Co", "24h", 0, 0.3374, 0.3374], ["Al", "8c", 0.25, 0.25, 0.25]], "relaxed_in": "r²SCAN", "starting_structure": "a guess, made by putting other elements into another crystal's structure, and relaxing or resizing it with learned potentials"}, "ground_state": {"method": "r²SCAN", "program": "dft", "energy_above_hull_meV_per_atom": 26, "magnetic_order": "ferromagnetic"}, "notes_on_the_results": {"notes": ["The mean plasma frequency is 1.73 eV for the majority spin and 0.78 eV for the minority spin, which add in squares. In these sums the two spins have 0.25 and 0.59 states per eV and atom, with root-mean-square velocities of 2.74 and 0.80 × 10⁵ m/s. With one relaxation time, the current's spin polarisation is 66%, in favour of the majority spin."]}, "run_times": {"this_property": ["r²SCAN single point with band energies, 7 runs (22 atoms, 7×7×7 k-mesh, spin-polarised): from 16 s (bands at 16 k-points) to 2.3 min (bands at 160 k-points) on 16 vCPUs, summing to 9.3 min.", "BoltzTraP2, band interpolation and Boltzmann transport, 3 runs (22 atoms, 23 bands): from 6 s (16 irreducible k-points) to 6 s (72 irreducible k-points) on 4 vCPUs (AMD EPYC), summing to 18 s.", "Together these used 2.5 vCPU-hours."]}}